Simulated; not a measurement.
{"series": "The ions of YX, in the gas", "what_changes": "the ligand X", "about": "These values are gathered from the members' own records, and the series may have further members that aren't given here. A pair of members is compared in the methods that have both. The methods disagree on it if two put it in opposite orders, each by more than any stated margin, and it's otherwise too close to tell if one is within that margin. Signs are counted likewise. A percentage is null where the mean size is within the margin. Agreement between methods doesn't show that they're right.", "quantities": [{"quantity": "the vertical ionisation energy, in eV", "methods_and_checks": ["Single points in PySCF, in a triple-zeta basis with diffuse functions (quadruple zeta for CCSD(T)), on ωB97X-D3(BJ) structures, with a shared spin–orbit shift and, unless the value is vertical, zero-point energy. A member may never have been made. The check that follows covers only the members that are marked as within it. On 24 measured vertical ionisation energies of transition metals' compounds (d⁰ and d¹⁰ halides and oxides, metallocenes and two carbonyls), ωB97M-V is off by a mean of 0.22 eV (2.3%), which passes the limit of 5% that was set beforehand, as do its trends."], "members": [{"member": "YCp (X = Cp)", "note": "The methods disagree on the spin of YCp: the triplet is lower in r²SCAN-D4, by up to 0.21 eV. The relaxed YCp is taken as the singlet in every method.", "ωB97M-V": 5.6, "PBE0-D3(BJ)": 5.38, "r²SCAN-D4": 5.14, "B2GP-PLYP-D3(BJ)": 5.53, "CCSD(T)": 5.74}, {"member": "Y(MeCp) (X = MeCp, methylcyclopentadienyl)", "note": "The methods disagree on the spin of Y(MeCp): the triplet is lower in r²SCAN-D4, by up to 0.20 eV. The relaxed Y(MeCp) is taken as the singlet in every method.", "ωB97M-V": 5.53, "PBE0-D3(BJ)": 5.29, "r²SCAN-D4": 5.07, "B2GP-PLYP-D3(BJ)": 5.45, "CCSD(T)": 5.66}, {"member": "Y(EtCp) (X = EtCp, ethylcyclopentadienyl)", "note": "The methods disagree on the spin of Y(EtCp): the triplet is lower in r²SCAN-D4, by up to 0.20 eV. The relaxed Y(EtCp) is taken as the singlet in every method.", "ωB97M-V": 5.5, "PBE0-D3(BJ)": 5.26, "r²SCAN-D4": 5.04, "B2GP-PLYP-D3(BJ)": 5.42, "CCSD(T)": 5.63}, {"member": "YH (X = H)", "ωB97M-V": 6.36, "PBE0-D3(BJ)": 6.19, "r²SCAN-D4": 6.03, "B2GP-PLYP-D3(BJ)": 6.28, "CCSD(T)": 6.41}, {"member": "YMe (X = Me)", "ωB97M-V": 6.18, "PBE0-D3(BJ)": 5.98, "r²SCAN-D4": 5.78, "B2GP-PLYP-D3(BJ)": 6.08, "CCSD(T)": 6.23}, {"member": "YF (X = F)", "ωB97M-V": 6.68, "PBE0-D3(BJ)": 6.51, "r²SCAN-D4": 6.22, "B2GP-PLYP-D3(BJ)": 6.61, "CCSD(T)": 6.73}, {"member": "YCl (X = Cl)", "ωB97M-V": 6.63, "PBE0-D3(BJ)": 6.42, "r²SCAN-D4": 6.15, "B2GP-PLYP-D3(BJ)": 6.55, "CCSD(T)": 6.7}, {"member": "YBr (X = Br)", "ωB97M-V": 6.58, "PBE0-D3(BJ)": 6.35, "r²SCAN-D4": 6.15, "B2GP-PLYP-D3(BJ)": 6.49, "CCSD(T)": 6.64}, {"member": "YI (X = I)", "ωB97M-V": 6.46, "PBE0-D3(BJ)": 6.2, "r²SCAN-D4": 5.95, "B2GP-PLYP-D3(BJ)": 6.34, "CCSD(T)": 6.49}, {"member": "Y(NH2) (X = NH2, amido)", "ωB97M-V": 6.1, "PBE0-D3(BJ)": 5.9, "r²SCAN-D4": 5.66, "B2GP-PLYP-D3(BJ)": 6.03, "CCSD(T)": 6.18}, {"member": "Y(OH) (X = OH, hydroxo)", "ωB97M-V": 6.22, "PBE0-D3(BJ)": 6.04, "r²SCAN-D4": 5.84, "B2GP-PLYP-D3(BJ)": 6.13, "CCSD(T)": 6.27}, {"member": "Y(OMe) (X = OMe, methoxo)", "ωB97M-V": 6.09, "PBE0-D3(BJ)": 5.89, "r²SCAN-D4": 5.67, "B2GP-PLYP-D3(BJ)": 5.98, "CCSD(T)": 6.13}, {"member": "Y(SH) (X = SH, sulfanyl)", "ωB97M-V": 6.41, "PBE0-D3(BJ)": 6.18, "r²SCAN-D4": 5.92, "B2GP-PLYP-D3(BJ)": 6.34, "CCSD(T)": 6.5}, {"member": "Y(iPr-fmd) (X = iPr-fmd, N,N'-diisopropylformamidinato)", "ωB97M-V": 5.1, "PBE0-D3(BJ)": 4.88, "r²SCAN-D4": 4.7, "B2GP-PLYP-D3(BJ)": 5.03}], "agreement": {"margin": 0.05, "all methods": {"on_each_member's_sign": {"agree": 14, "disagree": 0}, "on_each_pair's_order": {"agree": 82, "disagree": 2, "too_close_to_tell": 7}}, "PBE0-D3(BJ) against ωB97M-V": {"on_each_member's_sign": {"agree": 14, "disagree": 0}, "on_each_pair's_order": {"agree": 83, "disagree": 0, "too_close_to_tell": 8}, "mean_difference": -0.212, "mean_absolute_difference_as_percent_of_the_mean_size": 3.5, "mean_absolute_difference_in_changes_between_members_as_percent_of_their_mean_size": 5.7}, "r²SCAN-D4 against ωB97M-V": {"on_each_member's_sign": {"agree": 14, "disagree": 0}, "on_each_pair's_order": {"agree": 83, "disagree": 1, "too_close_to_tell": 7}, "mean_difference": -0.437, "mean_absolute_difference_as_percent_of_the_mean_size": 7.2, "mean_absolute_difference_in_changes_between_members_as_percent_of_their_mean_size": 9.8}, "B2GP-PLYP-D3(BJ) against ωB97M-V": {"on_each_member's_sign": {"agree": 14, "disagree": 0}, "on_each_pair's_order": {"agree": 83, "disagree": 0, "too_close_to_tell": 8}, "mean_difference": -0.0843, "mean_absolute_difference_as_percent_of_the_mean_size": 1.4, "mean_absolute_difference_in_changes_between_members_as_percent_of_their_mean_size": 3.1}, "CCSD(T) against ωB97M-V": {"on_each_member's_sign": {"agree": 13, "disagree": 0}, "on_each_pair's_order": {"agree": 70, "disagree": 0, "too_close_to_tell": 8}, "mean_difference": 0.0746, "mean_absolute_difference_as_percent_of_the_mean_size": 1.2, "mean_absolute_difference_in_changes_between_members_as_percent_of_their_mean_size": 8.9}}}, {"quantity": "the adiabatic ionisation energy, in eV", "methods_and_checks": ["Single points in PySCF, in a triple-zeta basis with diffuse functions (quadruple zeta for CCSD(T)), on ωB97X-D3(BJ) structures, with a shared spin–orbit shift and, unless the value is vertical, zero-point energy. A member may never have been made. Each ion has the lowest form that any start reached. Other isomers weren't searched for, and may lie lower. The check that follows covers only the members that are marked as within it. On 23 measured adiabatic ionisation energies of transition metals' compounds (small oxides, carbonyls, Cp compounds and three monofluorides), ωB97M-V is off by a mean of 0.22 eV (2.9%), which passes the limit of 5% that was set beforehand, as do its trends."], "members": [{"member": "YCp (X = Cp)", "note": "The methods disagree on the spin of YCp: the triplet is lower in r²SCAN-D4, by up to 0.21 eV. The relaxed YCp is taken as the singlet in every method.", "ωB97M-V": 5.55, "PBE0-D3(BJ)": 5.31, "r²SCAN-D4": 5.08, "B2GP-PLYP-D3(BJ)": 5.5, "CCSD(T)": 5.69}, {"member": "Y(MeCp) (X = MeCp, methylcyclopentadienyl)", "note": "The methods disagree on the spin of Y(MeCp): the triplet is lower in r²SCAN-D4, by up to 0.20 eV. The relaxed Y(MeCp) is taken as the singlet in every method.", "ωB97M-V": 5.48, "PBE0-D3(BJ)": 5.22, "r²SCAN-D4": 5.01, "B2GP-PLYP-D3(BJ)": 5.41, "CCSD(T)": 5.62}, {"member": "Y(EtCp) (X = EtCp, ethylcyclopentadienyl)", "note": "Y(EtCp)⁺ has 1 new Y–C contact at a bonding distance (2.75 Å) and 2 new Y–H contacts at a bonding distance (2.48 Å). So this value isn't comparable with an intact ion's. The methods disagree on the spin of Y(EtCp): the triplet is lower in r²SCAN-D4, by up to 0.20 eV. The relaxed Y(EtCp) is taken as the singlet in every method.", "ωB97M-V": 5.3, "PBE0-D3(BJ)": 5.0, "r²SCAN-D4": 4.74, "B2GP-PLYP-D3(BJ)": 5.29, "CCSD(T)": 5.5}, {"member": "YH (X = H)", "ωB97M-V": 6.35, "PBE0-D3(BJ)": 6.18, "r²SCAN-D4": 6.03, "B2GP-PLYP-D3(BJ)": 6.27, "CCSD(T)": 6.41}, {"member": "YMe (X = Me)", "ωB97M-V": 6.17, "PBE0-D3(BJ)": 5.96, "r²SCAN-D4": 5.8, "B2GP-PLYP-D3(BJ)": 6.08, "CCSD(T)": 6.22}, {"member": "YF (X = F)", "note": "It's within the check.", "ωB97M-V": 6.66, "PBE0-D3(BJ)": 6.47, "r²SCAN-D4": 6.19, "B2GP-PLYP-D3(BJ)": 6.58, "CCSD(T)": 6.7}, {"member": "YCl (X = Cl)", "ωB97M-V": 6.6, "PBE0-D3(BJ)": 6.37, "r²SCAN-D4": 6.18, "B2GP-PLYP-D3(BJ)": 6.52, "CCSD(T)": 6.67}, {"member": "YBr (X = Br)", "ωB97M-V": 6.55, "PBE0-D3(BJ)": 6.31, "r²SCAN-D4": 6.13, "B2GP-PLYP-D3(BJ)": 6.47, "CCSD(T)": 6.62}, {"member": "YI (X = I)", "ωB97M-V": 6.47, "PBE0-D3(BJ)": 6.21, "r²SCAN-D4": 5.98, "B2GP-PLYP-D3(BJ)": 6.36, "CCSD(T)": 6.52}, {"member": "Y(NH2) (X = NH2, amido)", "ωB97M-V": 6.08, "PBE0-D3(BJ)": 5.87, "r²SCAN-D4": 5.64, "B2GP-PLYP-D3(BJ)": 6.01, "CCSD(T)": 6.16}, {"member": "Y(OH) (X = OH, hydroxo)", "ωB97M-V": 6.19, "PBE0-D3(BJ)": 5.99, "r²SCAN-D4": 5.81, "B2GP-PLYP-D3(BJ)": 6.1, "CCSD(T)": 6.24}, {"member": "Y(OMe) (X = OMe, methoxo)", "ωB97M-V": 6.05, "PBE0-D3(BJ)": 5.83, "r²SCAN-D4": 5.66, "B2GP-PLYP-D3(BJ)": 5.94, "CCSD(T)": 6.08}, {"member": "Y(SH) (X = SH, sulfanyl)", "ωB97M-V": 6.39, "PBE0-D3(BJ)": 6.16, "r²SCAN-D4": 5.9, "B2GP-PLYP-D3(BJ)": 6.33, "CCSD(T)": 6.49}, {"member": "Y(iPr-fmd) (X = iPr-fmd, N,N'-diisopropylformamidinato)", "ωB97M-V": 5.0, "PBE0-D3(BJ)": 4.75, "r²SCAN-D4": 4.58, "B2GP-PLYP-D3(BJ)": 4.91}], "agreement": {"margin": 0.05, "all methods": {"on_each_member's_sign": {"agree": 14, "disagree": 0}, "on_each_pair's_order": {"agree": 84, "disagree": 1, "too_close_to_tell": 6}}, "PBE0-D3(BJ) against ωB97M-V": {"on_each_member's_sign": {"agree": 14, "disagree": 0}, "on_each_pair's_order": {"agree": 85, "disagree": 0, "too_close_to_tell": 6}, "mean_difference": -0.229, "mean_absolute_difference_as_percent_of_the_mean_size": 3.8, "mean_absolute_difference_in_changes_between_members_as_percent_of_their_mean_size": 6.4}, "r²SCAN-D4 against ωB97M-V": {"on_each_member's_sign": {"agree": 14, "disagree": 0}, "on_each_pair's_order": {"agree": 85, "disagree": 0, "too_close_to_tell": 6}, "mean_difference": -0.436, "mean_absolute_difference_as_percent_of_the_mean_size": 7.2, "mean_absolute_difference_in_changes_between_members_as_percent_of_their_mean_size": 11.8}, "B2GP-PLYP-D3(BJ) against ωB97M-V": {"on_each_member's_sign": {"agree": 14, "disagree": 0}, "on_each_pair's_order": {"agree": 86, "disagree": 0, "too_close_to_tell": 5}, "mean_difference": -0.0764, "mean_absolute_difference_as_percent_of_the_mean_size": 1.3, "mean_absolute_difference_in_changes_between_members_as_percent_of_their_mean_size": 4.5}, "CCSD(T) against ωB97M-V": {"on_each_member's_sign": {"agree": 13, "disagree": 0}, "on_each_pair's_order": {"agree": 72, "disagree": 0, "too_close_to_tell": 6}, "mean_difference": 0.0831, "mean_absolute_difference_as_percent_of_the_mean_size": 1.4, "mean_absolute_difference_in_changes_between_members_as_percent_of_their_mean_size": 10.6}}}, {"quantity": "the adiabatic electron affinity, in eV", "methods_and_checks": ["Single points in PySCF, in a triple-zeta basis with diffuse functions (quadruple zeta for CCSD(T)), on ωB97X-D3(BJ) structures, with a shared spin–orbit shift and, unless the value is vertical, zero-point energy. A member may never have been made. Each ion has the lowest form that any start reached. Other isomers weren't searched for, and may lie lower. The check that follows covers only the members that are marked as within it. On 36 measured adiabatic electron affinities of transition metals' compounds (mostly oxides and carbonyls, with only two halides), ωB97M-V is off by a mean of 0.20 eV (9.8%), which passes the limit of 12% that was set beforehand, as do its trends."], "members": [{"member": "YCp (X = Cp)", "note": "The methods disagree on the spin of YCp: the triplet is lower in r²SCAN-D4, by up to 0.21 eV. The relaxed YCp is taken as the singlet in every method.", "ωB97M-V": 0.32, "PBE0-D3(BJ)": 0.62, "r²SCAN-D4": 0.92, "B2GP-PLYP-D3(BJ)": 0.31, "CCSD(T)": 0.4}, {"member": "Y(MeCp) (X = MeCp, methylcyclopentadienyl)", "note": "The methods disagree on the spin of Y(MeCp): the triplet is lower in r²SCAN-D4, by up to 0.20 eV. The relaxed Y(MeCp) is taken as the singlet in every method. In the reference determinant of B2GP-PLYP-D3(BJ), Y(MeCp)⁻ is a mixture of spins (⟨S²⟩ is 0.90, against 0.75 for a pure doublet), which makes B2GP-PLYP-D3(BJ) less sure.", "ωB97M-V": 0.3, "PBE0-D3(BJ)": 0.59, "r²SCAN-D4": 0.89, "B2GP-PLYP-D3(BJ)": 0.28, "CCSD(T)": 0.38}, {"member": "Y(EtCp) (X = EtCp, ethylcyclopentadienyl)", "note": "The methods disagree on the spin of Y(EtCp): the triplet is lower in r²SCAN-D4, by up to 0.20 eV. The relaxed Y(EtCp) is taken as the singlet in every method. In the reference determinant of B2GP-PLYP-D3(BJ), Y(EtCp)⁻ is a mixture of spins (⟨S²⟩ is 0.90, against 0.75 for a pure doublet), which makes B2GP-PLYP-D3(BJ) less sure.", "ωB97M-V": 0.3, "PBE0-D3(BJ)": 0.59, "r²SCAN-D4": 0.89, "B2GP-PLYP-D3(BJ)": 0.28, "CCSD(T)": 0.38}, {"member": "YH (X = H)", "note": "In the reference determinant of B2GP-PLYP-D3(BJ), YH⁻ is a mixture of spins (⟨S²⟩ is 0.93, against 0.75 for a pure doublet), which makes B2GP-PLYP-D3(BJ) less sure.", "ωB97M-V": 0.2, "PBE0-D3(BJ)": 0.49, "r²SCAN-D4": 0.8, "B2GP-PLYP-D3(BJ)": 0.17, "CCSD(T)": 0.29}, {"member": "YMe (X = Me)", "note": "The lowest form found of YMe⁻ doesn't hold its electron in ωB97M-V."}, {"member": "YF (X = F)", "note": "YF⁻ holds its electron so weakly that more diffuse functions might bind it markedly more.", "ωB97M-V": 0.13, "PBE0-D3(BJ)": 0.45, "r²SCAN-D4": 0.71, "B2GP-PLYP-D3(BJ)": 0.11, "CCSD(T)": 0.25}, {"member": "YCl (X = Cl)", "ωB97M-V": 0.51, "PBE0-D3(BJ)": 0.76, "r²SCAN-D4": 1.03, "B2GP-PLYP-D3(BJ)": 0.48, "CCSD(T)": 0.56}, {"member": "YBr (X = Br)", "ωB97M-V": 0.61, "PBE0-D3(BJ)": 0.85, "r²SCAN-D4": 1.11, "B2GP-PLYP-D3(BJ)": 0.57, "CCSD(T)": 0.67}, {"member": "YI (X = I)", "note": "In the reference determinant of B2GP-PLYP-D3(BJ), YI⁻ is a mixture of spins (⟨S²⟩ is 0.93, against 0.75 for a pure doublet), which makes B2GP-PLYP-D3(BJ) less sure.", "ωB97M-V": 0.77, "PBE0-D3(BJ)": 0.99, "r²SCAN-D4": 1.25, "B2GP-PLYP-D3(BJ)": 0.71, "CCSD(T)": 0.82}, {"member": "Y(NH2) (X = NH2, amido)", "note": "The lowest form found of Y(NH2)⁻ doesn't hold its electron in ωB97M-V."}, {"member": "Y(OH) (X = OH, hydroxo)", "note": "The lowest form found of Y(OH)⁻ doesn't hold its electron in ωB97M-V."}, {"member": "Y(OMe) (X = OMe, methoxo)", "note": "The lowest form found of Y(OMe)⁻ doesn't hold its electron in ωB97M-V."}, {"member": "Y(SH) (X = SH, sulfanyl)", "note": "In the reference determinant of B2GP-PLYP-D3(BJ), Y(SH)⁻ is a mixture of spins (⟨S²⟩ is 1.08, against 0.75 for a pure doublet), which makes B2GP-PLYP-D3(BJ) less sure.", "ωB97M-V": 0.48, "PBE0-D3(BJ)": 0.74, "r²SCAN-D4": 0.98, "B2GP-PLYP-D3(BJ)": 0.41, "CCSD(T)": 0.55}, {"member": "Y(iPr-fmd) (X = iPr-fmd, N,N'-diisopropylformamidinato)", "note": "The lowest form found of Y(iPr-fmd)⁻ doesn't hold its electron in ωB97M-V."}], "agreement": {"margin": 0.05, "all methods": {"on_each_member's_sign": {"agree": 9, "disagree": 0}, "on_each_pair's_order": {"agree": 31, "disagree": 0, "too_close_to_tell": 5}}, "PBE0-D3(BJ) against ωB97M-V": {"on_each_member's_sign": {"agree": 9, "disagree": 0}, "on_each_pair's_order": {"agree": 31, "disagree": 0, "too_close_to_tell": 5}, "mean_difference": 0.273, "mean_absolute_difference_as_percent_of_the_mean_size": 68.0, "mean_absolute_difference_in_changes_between_members_as_percent_of_their_mean_size": 15.7}, "r²SCAN-D4 against ωB97M-V": {"on_each_member's_sign": {"agree": 9, "disagree": 0}, "on_each_pair's_order": {"agree": 32, "disagree": 0, "too_close_to_tell": 4}, "mean_difference": 0.551, "mean_absolute_difference_as_percent_of_the_mean_size": 137.0, "mean_absolute_difference_in_changes_between_members_as_percent_of_their_mean_size": 23.5}, "B2GP-PLYP-D3(BJ) against ωB97M-V": {"on_each_member's_sign": {"agree": 9, "disagree": 0}, "on_each_pair's_order": {"agree": 32, "disagree": 0, "too_close_to_tell": 4}, "mean_difference": -0.0333, "mean_absolute_difference_as_percent_of_the_mean_size": 8.3, "mean_absolute_difference_in_changes_between_members_as_percent_of_their_mean_size": 9.3}, "CCSD(T) against ωB97M-V": {"on_each_member's_sign": {"agree": 9, "disagree": 0}, "on_each_pair's_order": {"agree": 31, "disagree": 0, "too_close_to_tell": 5}, "mean_difference": 0.0756, "mean_absolute_difference_as_percent_of_the_mean_size": 18.8, "mean_absolute_difference_in_changes_between_members_as_percent_of_their_mean_size": 10.3}}}, {"quantity": "the peak of the total cross section for ionisation by electrons, in Å²", "methods_and_checks": ["The binary-encounter-Bethe (BEB) model, on PySCF's Hartree–Fock orbitals with its threshold moved to DFT's ionisation energy, or on G₀W₀'s levels from ωB97X-D3(BJ). Both have core potentials beyond Ne. On 1 measured peak cross section of a transition metal's compound, BEB on Hartree–Fock's levels is off by 0.30 Å² (2.0%), but that is too few to judge."], "members": [{"member": "YCp (X = Cp)", "note": "The methods disagree on the spin of YCp: the triplet is lower in r²SCAN-D4, by up to 0.21 eV. The relaxed YCp is taken as the singlet in every method.", "BEB on Hartree–Fock's levels": 16.8, "BEB on G₀W₀'s levels": 18.6}, {"member": "Y(MeCp) (X = MeCp, methylcyclopentadienyl)", "note": "The methods disagree on the spin of Y(MeCp): the triplet is lower in r²SCAN-D4, by up to 0.20 eV. The relaxed Y(MeCp) is taken as the singlet in every method.", "BEB on Hartree–Fock's levels": 19.3, "BEB on G₀W₀'s levels": 21.7}, {"member": "Y(EtCp) (X = EtCp, ethylcyclopentadienyl)", "note": "The methods disagree on the spin of Y(EtCp): the triplet is lower in r²SCAN-D4, by up to 0.20 eV. The relaxed Y(EtCp) is taken as the singlet in every method.", "BEB on Hartree–Fock's levels": 21.8, "BEB on G₀W₀'s levels": 24.5}, {"member": "YH (X = H)", "BEB on Hartree–Fock's levels": 7.47, "BEB on G₀W₀'s levels": 7.8}, {"member": "YMe (X = Me)", "BEB on Hartree–Fock's levels": 9.8, "BEB on G₀W₀'s levels": 10.6}, {"member": "YF (X = F)", "BEB on Hartree–Fock's levels": 6.46, "BEB on G₀W₀'s levels": 7.12}, {"member": "YCl (X = Cl)", "BEB on Hartree–Fock's levels": 9.21, "BEB on G₀W₀'s levels": 9.98}, {"member": "YBr (X = Br)", "BEB on Hartree–Fock's levels": 10.3, "BEB on G₀W₀'s levels": 11.1}, {"member": "YI (X = I)", "BEB on Hartree–Fock's levels": 11.9, "BEB on G₀W₀'s levels": 12.6}, {"member": "Y(NH2) (X = NH2, amido)", "BEB on Hartree–Fock's levels": 9.09, "BEB on G₀W₀'s levels": 9.86}, {"member": "Y(OH) (X = OH, hydroxo)", "BEB on Hartree–Fock's levels": 7.88, "BEB on G₀W₀'s levels": 8.68}, {"member": "Y(OMe) (X = OMe, methoxo)", "BEB on Hartree–Fock's levels": 10.3, "BEB on G₀W₀'s levels": 11.4}, {"member": "Y(SH) (X = SH, sulfanyl)", "BEB on Hartree–Fock's levels": 10.7, "BEB on G₀W₀'s levels": 11.4}, {"member": "Y(iPr-fmd) (X = iPr-fmd, N,N'-diisopropylformamidinato)", "BEB on Hartree–Fock's levels": 27.3, "BEB on G₀W₀'s levels": 31.0}], "agreement": {"BEB on G₀W₀'s levels against BEB on Hartree–Fock's levels": {"on_each_member's_sign": {"agree": 14, "disagree": 0}, "on_each_pair's_order": {"agree": 89, "disagree": 0, "too_close_to_tell": 2}, "mean_difference": 1.29, "mean_absolute_difference_as_percent_of_the_mean_size": 10.1, "mean_absolute_difference_in_changes_between_members_as_percent_of_their_mean_size": 15.1}}}, {"quantity": "the mean static electronic polarisability, in Å³", "methods_and_checks": ["ωB97M-V without its VV10 term, in PySCF, with all electrons in x2c-TZVPPall and diffuse functions. The polarisability is the electronic part alone, from the dipole in small static fields. The check that follows covers only the members that are marked as within it. On 16 measured polarisabilities (of hydrides, halides, three metallocenes and OsO4), ωB97M-V is off by a mean of 0.31 Å³ (3.6%), which passes the limit of 6% that was set beforehand, as do its trends."], "members": [{"member": "YCp (X = Cp)", "note": "The methods disagree on the spin of YCp: the triplet is lower in r²SCAN-D4, by up to 0.21 eV. The relaxed YCp is taken as the singlet in every method.", "ωB97M-V": 26.6}, {"member": "Y(MeCp) (X = MeCp, methylcyclopentadienyl)", "note": "The methods disagree on the spin of Y(MeCp): the triplet is lower in r²SCAN-D4, by up to 0.20 eV. The relaxed Y(MeCp) is taken as the singlet in every method.", "ωB97M-V": 28.7}, {"member": "Y(EtCp) (X = EtCp, ethylcyclopentadienyl)", "note": "The methods disagree on the spin of Y(EtCp): the triplet is lower in r²SCAN-D4, by up to 0.20 eV. The relaxed Y(EtCp) is taken as the singlet in every method.", "ωB97M-V": 30.7}, {"member": "YH (X = H)", "ωB97M-V": 18.7}, {"member": "YMe (X = Me)", "ωB97M-V": 21.1}, {"member": "YF (X = F)", "ωB97M-V": 17.5}, {"member": "YCl (X = Cl)", "ωB97M-V": 19.3}, {"member": "YBr (X = Br)", "ωB97M-V": 20.4}, {"member": "YI (X = I)", "ωB97M-V": 22.4}, {"member": "Y(NH2) (X = NH2, amido)", "ωB97M-V": 20.8}, {"member": "Y(OH) (X = OH, hydroxo)", "ωB97M-V": 19.7}, {"member": "Y(OMe) (X = OMe, methoxo)", "ωB97M-V": 22.1}, {"member": "Y(SH) (X = SH, sulfanyl)", "ωB97M-V": 21.2}, {"member": "Y(iPr-fmd) (X = iPr-fmd, N,N'-diisopropylformamidinato)", "ωB97M-V": 36.5}]}]}